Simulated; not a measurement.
{"formula": "BaGa2O4", "space_group": "P6_322", "property": "Seebeck coefficient against doping and temperature", "of": {"carriers": "holes"}, "method": {"name": "Boltzmann equation at a constant relaxation time, on r²SCAN's bands with spin–orbit coupling", "program": "The DFT code and BoltzTraP2 26.3.1", "known_error": "In our only tests with gaps over 1 eV in r²SCAN, on three oxides and TiCoSb, whose gaps reach 2.2 eV, it fell short of all 14 measured coefficients, typically by a third. Our checks add no k-points between the lines that a note describes, so a value can occasionally be off by several times what they show, above all where many bands cross near an edge, as in a supercell."}, "notes": ["Each mass is that of one parabolic band with as many holes and the same conductivity or Seebeck coefficient.", "The values without an axis are for grains of all orientations side by side.", "While one sign of carrier conducts, the coefficient depends on how the relaxation time changes with energy, and not on its length. The second set of values has scattering in proportion to the density of states, which in doped crystals missed measurements by more, nearly always falling short, and sometimes had the wrong sign.", "The highest power factor is sought among the dopings of 10¹⁷ to 10²¹ per cm³ that give the coefficient the carriers' own sign, and leave the Fermi level within 0.5 eV of the gap.", "Doping only moves the Fermi level in the static crystal's bands, which is crude at 10²¹ per cm³. Phonon drag and polarons are left out, and whether the crystal can be so doped or so heated isn't calculated.", "The remaining notes are on the crystal's structure and ground state.", "The gap in r²SCAN is typically 20 to 30% too narrow, by our tests."], "caution": "Some of these results are doubtful; see the notes after them.", "structure": {"cell": {"a": 5.311, "c": 9.127}, "sites": [["Ba", "2b", 0, 0, 0.25], ["Ga", "4f", "1/3", "2/3", 0.0502], ["O", "2c", "1/3", "2/3", 0.25], ["O", "6g", 0.3314, 0, 0]], "relaxed_in": "r²SCAN", "starting_structure": "a calculated one from the Open Quantum Materials Database"}, "values": {"net_doping_per_cm3": [1e+18, 1e+19, 1e+20, 1e+21], "seebeck_coefficient_microvolt_per_K": {"300 K": [834, 635, 437, 241], "600 K": [890, 692, 494, 295], "900 K": [924, 725, 527, 329]}, "seebeck_coefficient_with_scattering_by_density_of_states_microvolt_per_K": {"300 K": [734, 536, 340, 167], "600 K": [865, 667, 469, 278], "900 K": [920, 722, 523, 328]}, "seebeck_coefficient_by_axis_microvolt_per_K": {"a": {"300 K": [845, 646, 448, 252], "600 K": [913, 715, 516, 319], "900 K": [951, 753, 555, 357]}, "c": {"300 K": [null, null, null, null], "600 K": [null, null, null, null], "900 K": [null, null, null, null]}}, "conductivity_over_relaxation_time_1e18_per_ohm_m_s": {"300 K": [0.004, 0.04, 0.39, null], "600 K": [null, null, null, null], "900 K": [null, null, null, null]}, "conductivity_over_relaxation_time_by_axis_1e18_per_ohm_m_s": {"a": {"300 K": [0.0015, 0.015, 0.15, 1.4], "600 K": [0.0012, 0.012, 0.12, 1.2], "900 K": [0.0012, 0.012, 0.12, 1.2]}, "c": {"300 K": [null, null, null, null], "600 K": [null, null, null, null], "900 K": [null, null, null, null]}}, "fermi_level_below_the_valence_band_top_eV": {"300 K": [-0.19, -0.13, -0.07, 0.0], "600 K": [-0.43, -0.31, -0.19, -0.07], "900 K": [-0.69, -0.51, -0.33, -0.15]}, "conductivity_mass_in_electron_masses": {"300 K": [7.1, 7.1, 7.2, null], "600 K": [null, null, null, null], "900 K": [null, null, null, null]}, "seebeck_mass_in_electron_masses": {"300 K": [14, 14, 14, 14], "600 K": [11, 11, 11, 11], "900 K": [9.3, 9.3, 9.3, 9.2]}, "highest_power_factor_over_relaxation_time_1e10_W_per_m_K2_s": {"300 K": null, "600 K": null, "900 K": null}, "doping_at_that_power_factor_per_cm3": {"300 K": null, "600 K": null, "900 K": null}, "seebeck_coefficient_at_that_power_factor_microvolt_per_K": {"300 K": null, "600 K": null, "900 K": null}, "gap_of_these_bands_eV": 3.71}, "ground_state": {"method": "r²SCAN", "program": "dft", "energy_above_hull_meV_per_atom": 29, "magnetic_order": "none"}, "notes_on_the_results": {"notes": ["The holes are so heavy that they may hop rather than move in bands, which the calculation assumes.", "The bands have a gap of 3.71 eV, against a gap of 3.72 eV without spin–orbit coupling.", "Within 0.3 eV of their top, the valence bands have maxima at Γ (one valley), at M (3 valleys, 0.01 eV lower), at L (3 valleys, 0.04 eV lower), at Γ (one valley, 0.05 eV lower) and further off at other points. Valleys with a barrier of under 15 meV between them count as one. Where two bands cross, the interpolation can make the crossing look like a valley.", "The sums count the calculated bands' states within 1.2 eV of the band edges, with BoltzTraP2's limit on the Fermi function's argument (fd._FD_XMAX) set to 60. For the second set, our script finds the mean squared velocity at each energy in bins of 0.005 meV, on up to eight randomly shifted k-meshes.", "BoltzTraP2 interpolated the bands from 198 k-points that symmetry leaves distinct, and misses further points near the edges by about 2 meV. The crystal's lattice planes lie up to 9.1 Å apart, so each k-point near a band edge was put on a line of 16 across the zone, at right angles to those planes. As a check, the sums were repeated with lines of half as many, and with a Fourier series that is smoother from one line to the next, each time with other random shifts. That changes the given tables of Seebeck coefficients and conductivities by 5% or less, with a coefficient's size taken as at least 86 μV/K and at most 500. Any that it changes by over 5%, or doesn't give, is null, as is an axis's coefficient wherever its conductivity is. So is any mass or power factor that rests on one, or itself changes by over 10%, or whose best doping isn't settled.", "The remaining notes are on the crystal's structure and ground state.", "The crystal lies 29 meV per atom above another structure of this formula, one built by analogy with a form of BaFe₂O₄, in space group Cmc2_1."]}, "run_times": {"this_property": ["r²SCAN+SOC single point with band energies, 3 runs (14 atoms, 75 k-points): from 10 s (bands at 24 k-points) to 29 s (bands at 75 k-points) on 16 vCPUs (AMD EPYC), summing to 49 s.", "r²SCAN+SOC single point with band energies (14 atoms, 75 k-points, bands at 128 k-points): 51 s on 16 vCPUs (Intel Xeon).", "BoltzTraP2, band interpolation and Boltzmann transport, 3 runs (14 atoms, 26 bands): from 29 s (134 irreducible k-points) to 36 s (198 irreducible k-points) on 4 vCPUs (AMD EPYC), summing to 97 s.", "BoltzTraP2, band interpolation and search for valleys (14 atoms, 26 bands, 76 irreducible k-points): 3 s on 4 vCPUs (Intel Xeon).", "Together these used 33 vCPU-minutes."]}}